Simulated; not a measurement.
{"formula": "C7H15NaO7Te", "space_group": "P2_1", "property": "orbital make-up of the electronic states", "method": {"name": "r²SCAN+rVV10, with Löwdin's projections of the states", "program": "our DFT code", "known_error": "In our tests on 61 crystals, our DFT code and VASP agreed within 0.05 eV on a centre and 1 point on a share nine times in ten, but another choice of orbitals often changes a share by 10 to 60% of itself, and typically moves a centre by 0.1 eV, or by 0.3 for an early metal's d and 0.7 for a metal's p."}, "notes": ["Our DFT code projects the states on free atoms' orbitals, made orthogonal by Löwdin's method, and our own script averages over energy, so counts and shares are approximate.", "A shell's centre is the mean energy of the middle 80% of its filled states, over all its element's atoms, and its marks are the means around their 10% and 90% points. Its count includes its share of the bonds, so a formally empty shell has one too.", "What a shell has below the lowest energy that is counted, as in the 2s bands of N, O and F, is left out, so its count can be short.", "Energies are from the valence-band top, and states are counted down to −12 eV, or −17 for Te 5s. A shell may have gaps between its marks, so its centre is a mean and needn't be a level. Weight in a distant band can pull a mark far out, and the centre too.", "The shares of the highest filled and the lowest empty state are means over any states that are degenerate with them. Those within 0.3 eV can differ, since a flatter band nearby can outweigh that state.", "The rest of the states lies in shells that aren't named, such as most elements' outer s, or in no orbital, as between the atoms. Most metals' empty p shells aren't projected on, so their neighbours' counts and shares take in part of that weight.", "These states are calculated without spin–orbit coupling, which would split Te 5p.", "The remaining notes are on the crystal's structure and ground state.", "The gap in r²SCAN+rVV10 is typically 20 to 30% too narrow, by our tests."], "structure": {"cell": {"a": 6.781, "b": 4.931, "c": 17.009, "beta": 94.86}, "sites": [["Na", "2a", 0.1574, -0.013, 0.0115], ["H", "2a", 0.0121, 0.6125, 0.4601], ["H", "2a", 0.027, 0.6559, 0.8608], ["H", "2a", 0.0722, 0.3077, 0.4109], ["H", "2a", 0.0621, 0.0704, 0.6426], ["H", "2a", 0.0907, 0.9029, 0.1793], ["H", "2a", 0.0906, 0.025, 0.835], ["H", "2a", 0.1228, 0.6797, 0.7054], ["H", "2a", 0.2652, 0.4818, 0.0661], ["H", "2a", 0.2945, 0.4872, 0.9767], ["H", "2a", 0.3177, 0.9589, 0.8607], ["H", "2a", 0.2944, 0.7523, 0.4012], ["H", "2a", 0.3023, 0.3205, 0.7799], ["H", "2a", 0.4755, 0.1111, 0.4767], ["H", "2a", 0.4742, 0.8215, 0.1074], ["H", "2a", 0.4725, 0.1412, 0.1062], ["C", "2a", 0.039, 0.9682, 0.5856], ["C", "2a", 0.2495, 0.5869, 0.6813], ["C", "2a", 0.3108, 0.6667, 0.6084], ["C", "2a", 0.3529, 0.3818, 0.7238], ["C", "2a", 0.4224, 0.8435, 0.3774], ["C", "2a", 0.4773, 0.5464, 0.5796], ["C", "2a", 0.4833, 0.7588, 0.3049], ["O", "2a", 0.0842, 0.6288, 0.2312], ["O", "2a", 0.1015, 0.0642, 0.1445], ["O", "2a", 0.1829, 0.9465, 0.8775], ["O", "2a", 0.1903, 0.487, 0.0138], ["O", "2a", 0.2187, 0.8578, 0.5613], ["O", "2a", 0.4334, 0.4885, 0.1489], ["O", "2a", 0.4909, 0.9804, 0.0737], ["Te", "2a", 0.3207, 0.4378, 0.245]], "relaxed_in": "r²SCAN+rVV10", "starting_structure": "a measured one from the Crystallography Open Database"}, "values": {"filled_shells": {"H 1s": {"electrons_per_atom": 0.5, "centre_eV": -6.03, "lower_mark_eV": -8.8, "upper_mark_eV": -3.1}, "C 2p": {"electrons_per_atom": 2.8, "centre_eV": -4.73, "lower_mark_eV": -9.2, "upper_mark_eV": -0.8}, "O 2p": {"electrons_per_atom": 4.9, "centre_eV": -3.38, "lower_mark_eV": -7.5, "upper_mark_eV": -1.0}, "Te 5s": {"electrons_per_atom": 1.4, "centre_eV": -8.45, "lower_mark_eV": -10.6, "upper_mark_eV": -1.3}, "Te 5p": {"electrons_per_atom": 2.3, "centre_eV": -3.49, "lower_mark_eV": -6.2, "upper_mark_eV": -0.7}}, "shares_within_0.3_eV_of_the_valence_band_top_percent": {"O 2p": 44, "C 2p": 38, "Te 5p": 8, "Te 5s": 4, "H 1s": 2, "the rest": 3}, "shares_within_0.3_eV_of_the_conduction_band_bottom_percent": {"C 2p": 86, "Te 5p": 2, "O 2p": 1, "H 1s": 1, "the rest": 10}, "shares_of_the_highest_filled_state_percent": {"C 2p": 59, "O 2p": 29, "Te 5p": 4, "Te 5s": 3, "H 1s": 2, "the rest": 2}, "shares_of_the_lowest_empty_state_percent": {"C 2p": 87, "Te 5p": 1, "O 2p": 1, "the rest": 11}}, "ground_state": {"method": "r²SCAN+rVV10", "program": "our DFT code", "energy_above_hull_meV_per_atom": 161, "magnetic_order": "none"}, "notes_on_the_results": {"notes": ["The remaining notes are on the crystal's structure and ground state.", "Its volume ends 5% smaller than in the measured structure from which it began. The calculation leaves out thermal and zero-point expansion."]}, "run_times": {"this_property": ["Our DFT code, r²SCAN+rVV10 single point with density of states (62 atoms, 60 k-points, 352-point k-mesh for the density of states): 3.6 min on 16 vCPUs (AMD EPYC)."]}}